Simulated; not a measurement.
{"formula": "KMgVO4", "space_group": "R-3", "property": "relaxed structure and formation energy", "method": {"name": "r²SCAN", "program": "dft", "known_error": "On oxides and halides in our tests, it missed measured formation enthalpies by 0.07 eV per atom and volumes by 1% on average. Its competing phases and elements may have used any of our builds. Put on one zero, their energies agreed within 0.13 meV per atom in nine of ten, but about one magnetic run in fifty ended in another state."}, "notes": ["A learned potential took the relaxation's first steps, and DFT finished it. No distortion of lower symmetry was looked for, except any that an order of spins or orbitals brings, so the crystal may be unstable against one.", "The hull is built from a list of measured and predicted phases of these elements, in the same method. Most of those were relaxed by a learned potential and then loosely by DFT, which in a few left the potential's cell as it was.", "In our tests the cohesive energies of 22 transition metals missed by 0.4 eV per atom on average, and a compound carries its elements' errors in proportion.", "A label such as O1 counts that element's sites, in the structure's order.", "The formation energy is relative to bcc K, hcp Mg, bcc V and O₂ molecules.", "Our list of phases has no other structure of this formula, so none was compared.", "In a chromate or an alkali metal's vanadate, the gap in r²SCAN can be too wide, as four were by 15 to 23% in our tests."], "values": {"formation_energy_eV_per_atom": -2.708, "energy_above_hull_meV_per_atom": 0, "cohesive_energy_eV_per_atom": 5.36, "band_gap_eV": 4.18, "gap_is_direct": false, "least_direct_gap_eV": 4.19, "density_g_per_cm3": 2.79, "volume_Å3_per_atom": 15.19, "magnetic_order": "none", "dimensions_of_bonding": 3, "is_polar": false, "nearest_neighbours_Å": {"V–O": 1.68, "Mg–O": 2.07, "K–O": 2.68}, "neighbours": {"K": "7 O (1 at 2.68, 3 at 2.81 and 3 at 2.93 Å)", "Mg": "6 O (3 at 2.07 and 3 at 2.10 Å) [MgO₆ octahedron, angles 87 to 94°]", "V": "4 O (1 at 1.68 and 3 at 1.73 Å) [VO₄ tetrahedron]", "O1": "1 V at 1.68 Å and 4 K (1 at 2.68 and 3 at 2.93 Å)", "O2": "1 V at 1.73 Å, 2 Mg at 2.07 and 2.10 Å and 1 K at 2.81 Å"}, "shortest_distances_of_other_pairs_Å": {"Mg–Mg": 2.94, "Mg–V": 3.37, "K–V": 3.39, "V–V": 3.45, "K–Mg": 3.5, "K–K": 3.96}, "lowest_mixture_of_other_formulas": [{"formula": "K2MgV2O7", "space_group": "P4_2/mnm", "share_of_atoms": 0.857, "formation_energy_eV_per_atom": -2.643, "structure_is_from": "the Materials Project"}, {"formula": "MgO", "space_group": "Fm-3m", "share_of_atoms": 0.143, "formation_energy_eV_per_atom": -2.973, "structure_is_from": "the Materials Project"}], "energy_above_that_mixture_meV_per_atom": -18}, "structure": {"cell": {"a": 5.081, "c": 28.534}, "sites": [["K", "6c", 0, 0, 0.2132], ["Mg", "6c", 0, 0, 0.3359], ["V", "6c", 0, 0, 0.0605], ["O", "6c", 0, 0, 0.1194], ["O", "18f", 0.0065, 0.3482, 0.6254]], "relaxed_in": "r²SCAN", "before_relaxation": {"source": "a guess, made by putting other elements into another crystal's structure, and relaxing or resizing it with learned potentials", "space_group": "R-3", "cell": {"a": 5.083, "c": 28.638}, "sites": [["K", "6c", 0, 0, 0.213], ["Mg", "6c", 0, 0, 0.3359], ["V", "6c", 0, 0, 0.0605], ["O", "6c", 0, 0, 0.1195], ["O", "18f", 0.0055, 0.3475, 0.6257]]}}, "notes_on_the_results": {"notes": ["Through its 6 O, Mg shares edges with 3 Mg, and corners with 6 V. Through its 4 O, V shares corners with 6 Mg. That count leaves out K.", "The relaxed crystal is itself among the listed phases, one built by analogy with a form of KMgAsO₄.", "No moments survive from a start with parallel spins.", "The band gap is indirect, from a point near k = (0.4, −0.19, 0.94) to a point near k = (0.38, 0.25, 0.5). The least direct gap lies at a point near k = (0.61, −0.28, 0.68). Here k is in the reciprocal axes of the conventional cell."]}, "run_times": {"relaxation_and_ground_state": ["The learned potential PET-OMat, first guess at the structure, which DFT may not use (14 atoms): 5 s on 4 vCPUs (AMD EPYC).", "r²SCAN single point, 2 runs (14 atoms): 13 s (49 k-points, spin-polarised) and 17 s (242 k-points) on 4 vCPUs (Intel Xeon).", "r²SCAN relaxation (14 atoms, 49 k-points, 5 steps): 13 s on 4 vCPUs (Intel Xeon).", "r²SCAN single point with band energies, 3 runs (14 atoms, 49 k-points): from 12 s (bands at 15 k-points) to 18 s (bands at 48 k-points) on 4 vCPUs (Intel Xeon), summing to 46 s.", "Together these used 6.3 vCPU-minutes."]}}